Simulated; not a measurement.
{"formula": "Pd3S2", "space_group": "C2/c", "property": "optical response and colour of a metal", "method": {"name": "r²SCAN", "program": "dft", "known_error": "In our tests on 21 metals, its reflectance near 633 nm missed the measured one by 4 percentage points in the median, but by 19 to 28 in copper, TiN and AuAl₂, and in an earlier test by 38 in VN."}, "notes": ["The spectrum is that of independent particles, without local fields or spin–orbit coupling. The free electrons' damping isn't calculated, but taken as 0.1 eV. The transitions between bands are smeared by 0.1 eV, and their lifetimes, which would smooth peaks and dips, are left out.", "A reflectance is a flat surface's at normal incidence, and the colour is that of its mirror reflection in daylight. They and ε are means over polarisations. The film is free-standing and has that mean ε, and the sunlight is AM1.5G. The sphere is far smaller than the wavelength, and a value for a range is a mean over photon energy.", "The lowest plasmon is taken as the first energy at which ε₁ rises through zero with an ε₂ under 2, or under 5 if that zero is sharp. The strongest peak of energy loss can lie far higher. Over 8 eV ε₁ often grazes zero, so the plasmon can be many eV wide, and another zero could have counted. Its energy hasn't been tested against measurement."], "structure": {"cell": {"a": 11.451, "b": 5.754, "c": 5.698, "beta": 117.17}, "sites": [["Pd", "4e", 0, 0.109, 0.25], ["Pd", "8f", 0.1321, 0.4646, 0.7724], ["S", "8f", 0.1477, 0.1835, 0.0834]], "relaxed_in": "r²SCAN", "starting_structure": "a calculated one from the Alexandria database"}, "values": {"unscreened_plasma_energy_of_free_electrons_eV": 2.42, "least_unscreened_plasma_energy_over_polarisations_eV": 1.98, "polarisation_of_plasmon_and_onset": "in the direction in which the crystal conducts best", "lowest_plasmon_eV": 19.52, "interband_onset_eV": null, "reflectance_percent": {"450 nm": 42, "550 nm": 50, "633 nm": 54, "650 nm": 54}, "permittivity_at_633_nm": {"ε1": -4.0, "ε2": 15}, "interband_ε2": {"0.5 eV": 73, "0.75 eV": 35, "1 eV": 28, "1.25 eV": 28, "1.5 eV": 26, "2 eV": 15, "3 eV": 7.4, "5 eV": 5.2}, "plasmonic_quality_−ε1/ε2_at_633_nm": 0.26, "colour_CIELAB": {"L*": 76, "a*": 1, "b*": 9, "C*": 9}, "sunlight_absorbed_by_an_opaque_piece_percent": 45, "daylight_through_a_10_nm_film_percent": 35, "width_of_hyperbolic_range_eV": 0.0, "absorption_of_a_small_sphere_in_water_um2_per_um3": {"400 to 700 nm": 24, "700 to 1350 nm": 6.2}, "mean_interband_ε2_from_800_to_2500_nm": 34}, "ground_state": {"method": "r²SCAN", "program": "dft", "energy_above_hull_meV_per_atom": 114, "magnetic_order": "none"}, "notes_on_the_results": {"notes": ["The free electrons' plasma energy is 2.42 eV (2.9 at 23° from a, 2.3 along b and 2.0 at 50° from c). The plasmon is given for light polarised in the direction in which the crystal conducts best. That polarisation's ε₁ first rises through zero at 0.81 eV, but with an ε₂ of 35 that is too damped to count as a plasmon. The lowest zero that is sharp, or has little loss, is the plasmon at 19.52 eV.", "For light polarised in the direction in which the crystal conducts best, the ε₂ of the transitions between bands is already over 1 at 0.3 eV, the lowest energy that is looked at, so no onset is given. A clear window, in which it stays under 1 just above the plasmon, is looked for only where the plasmon lies under 5 eV.", "At 633 nm, by axis, ε is −9.6 + 20i at 13° from a, −2.4 + 14i along b and −0.03 + 12i at 40° from c. Depending on the polarisation, the reflectance runs from 45 to 64%, a contrast of 20 points by the unrounded values.", "The absorption of a small sphere of it in water has no strong, clear peak between 0.5 and 5 eV, but rises to 55 μm² per μm³ by 5 eV. The sphere's plasmon needs ε₁ near −3.5 and a small ε₂.", "From 3.56 eV to 5.26 eV, ε₁ is negative for one polarisation and positive for another, and that is the widest of several such stretches. But to count as hyperbolic it has to be larger in size than ε₂ in both, and no such range is 0.05 eV wide. Within that stretch it comes nearest at 4.48 eV, where ε is −1.7 + 6.7i at 31° from a and 1.4 + 4.6i at 58° from c."]}, "run_times": {"this_property": ["r²SCAN single point with independent-particle optics (10 atoms, 432 k-points, 147 bands, k·p interpolation between the k-points): 49 s on 16 vCPUs (AMD EPYC)."]}}